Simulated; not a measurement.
{"formula": "Al4CO4", "space_group": "Cmc2_1", "property": "point defect", "of": {"defect": "Al on C's site"}, "method": {"name": "DD-RSH-CAM supercell at one k-point, with the atoms held where r²SCAN left them after a search in PBEsol, and corrected for its size", "program": "VASP 6.6.1, with our DFT code for the band gap and the permittivities, and pydefect 0.10.1 for the correction", "known_error": "This sort of defect wasn't checked systematically, but donors' levels deeper than 0.1 eV were 0.4 eV from measured ones on average, and anion vacancies' 0.2 eV."}, "notes": ["Charges from +3 to −1 were calculated, in a supercell of 72 atoms whose images lie 10.3 Å apart. There, at one mean-value k-point, away from Γ, VASP relaxed 14 defect structures with PBEsol, and then, with r²SCAN, the best at each charge that the defect held. A relaxation stops, often at its first step in the second functional, once it is predicted to gain under 4 meV more in the first or 8 meV in the second, and that gain is counted. One that runs out of steps may have up to 50 meV left. The size correction (after Kumagai and Oba) uses a static permittivity of 5.7 to 6.3 by axis.", "In our tests on nine oxides of Zn, Cd or main-group metals, DD-RSH-CAM's gap was always wider than the measured one, by 0.7 eV on average. So this gap may be too wide, and levels may lie nearer one edge or both than is given.", "The remaining notes are on the crystal's structure and ground state.", "The gap in r²SCAN is typically 20 to 30% too narrow, by our tests."], "caution": "Some of these results are doubtful; see the notes after them.", "structure": {"cell": {"a": 5.738, "b": 8.539, "c": 9.095}, "sites": [["Al", "4a", 0, 0.0619, 0], ["Al", "4a", 0, 0.3986, 0.0804], ["Al", "8b", 0.2288, 0.3359, 0.7904], ["C", "4a", 0, 0.1952, 0.1747], ["O", "4a", 0, 0.1952, 0.8448], ["O", "4a", 0, 0.4418, 0.7008], ["O", "8b", 0.2449, 0.0652, 0.4661]], "relaxed_in": "r²SCAN", "starting_structure": "a measured one from the Crystallography Open Database"}, "values": {"host_band_gap_eV": 6.71, "stable_charges": [3, 1, -1], "further_charges_may_be_stable": true, "transition_levels": [{"charges": "+3/+1", "above_valence_band_eV": 3.14, "below_conduction_band_eV": 3.58}, {"charges": "+1/-1", "above_valence_band_eV": 4.16, "below_conduction_band_eV": 2.56}]}, "ground_state": {"method": "r²SCAN", "program": "our DFT code", "energy_above_hull_meV_per_atom": 0, "magnetic_order": "none"}, "notes_on_the_results": {"notes": ["VASP then ran DD-RSH-CAM on five of the defect's structures and on the perfect cell, with the atoms held. Those are the states that were stable in r²SCAN or might become so, and the hybrid hasn't tested any other charge. The valence-band top is the perfect cell's highest level, moved by r²SCAN's step from its k-point to the true top, and the gap of 6.7 eV is DD-RSH-CAM's by our DFT code. DD-RSH-CAM's share of exact exchange falls from 100% at short range to 32% at long range, which is the inverse of the crystal's electronic permittivity, and is half way between at 0.4 Å.", "As the Fermi level rises through the gap, the defect's charge goes from +3 to +1, then −1. (+3/+1) lies 3.14 eV above the valence-band top and 3.58 eV below the conduction-band bottom. It takes more than one electron at once (negative U), and there the charge +2 lies 0.27 eV higher. (+1/−1) lies 4.16 eV above the valence-band top and 2.56 eV below the conduction-band bottom. It takes more than one electron at once (negative U), and there the charge 0 lies 0.51 eV higher.", "Counting from the valence-band top, the study from r²SCAN's energies, in HSE06's gap of 5.2 eV, has (+3/+1) at 2.27 eV; (+1/−1) at 3.51 eV. That puts (+3/+1) 2.92 eV and (+1/−1) 1.67 eV below HSE06's conduction-band bottom.", "At a charge of −1, it has 4 Al at 2.26 to 2.43 Å, where C had 4 Al at 1.90 to 1.96 Å, and lies 0.6 Å off the site, and one O atom has moved 0.8 Å away from the defect's site. At a charge of +1, it has 1 O at 1.84 Å, where C had 4 Al at 1.90 to 1.96 Å, and lies 1.0 Å off the site, and one Al atom has moved 1.6 Å off its site. At a charge of +3, it has 3 O at 1.89 to 2.30 Å, where C had 4 Al at 1.90 to 1.96 Å, and lies 2.4 Å off the site, and one Al atom has moved 1.4 Å away from the defect's site.", "At a charge of +3, DD-RSH-CAM leaves a force of 0.7 eV/Å, net of any in the perfect cell, on an atom, so that state might gain up to some tenths of an eV by relaxing.", "No charge more positive than +3 was calculated, though it may reach one, so a level may be missing. At a charge of +3 it has moved so far that it is really an interstitial beside a vacancy. Only the nearest neighbours are listed, so longer bonds may be left out."]}, "run_times": {"this_property": ["Our DFT code, r²SCAN DFPT permittivity and Born charges with their ground state (18 atoms, 48 k-points, further k-points of its own for the field's response): 12 s on 16 vCPUs (AMD EPYC).", "Our DFT code, RPA@r²SCAN dielectric matrix at one q-point with its ground state (18 atoms, 3 k-points, 929 empty bands, 150 eV screening cutoff): 20 s on 16 vCPUs (AMD EPYC).", "Our DFT code, DD-RSH-CAM single point (18 atoms, 32 k-points): 37 s on 16 vCPUs (AMD EPYC).", "Our DFT code, DD-RSH-CAM's screened stand-in single point with band energies (18 atoms, 32 k-points, bands at 2 k-points): 44 s on 16 vCPUs (AMD EPYC).", "Our DFT code, r²SCAN single point (18 atoms, 48 k-points): 21 s on 4 vCPUs (Intel Xeon).", "Our DFT code, HSE06 single point with band energies (18 atoms, 32 k-points, bands at 2 k-points): 55 s on 16 vCPUs (Intel Xeon).", "Our DFT code, r²SCAN single point with band energies (18 atoms, 108 k-points, bands at 4 k-points): 9 s on 4 vCPUs (AMD EPYC).", "Our DFT code, r²SCAN DFPT Γ-point phonons, permittivity and Born charges with their ground state (18 atoms, 48 k-points, further k-points of its own for the field's response): 18 s on 16 vCPUs (AMD EPYC).", "pydefect, finite-size charge corrections, 19 runs: 2 to 3 s each on 4 vCPUs, summing to 48 s.", "Its runs, timed or not, include those on the perfect crystal, and the semilocal search for the defect's structures."]}}